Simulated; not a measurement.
{"formula": "Cu2ZnGeSe4", "space_group": "I-42m", "property": "relaxed structure and ground state", "method": {"name": "BEEF-vdW", "program": "VASP 6.6.1", "in_general": "The crystal is relaxed with density functional theory in VASP, a plane-wave PAW code, using BEEF-vdW, a nonlocal van der Waals functional that was trained on molecules, solids and surfaces, with spin. DFT starts from a learned potential's guess (PET-MAD or PET-OMat) where that lies near the starting structure, and from the starting structure too where the guess goes far. A few collinear magnetic orders are tried wherever a moment survives, and the relaxation keeps the starting symmetry unless such an order lowers it. All this is at 0 K, for perfectly ordered crystals, without zero-point energy, spin–orbit coupling or a Hubbard U. VASP gives the energies, forces and stresses, and our own optimiser moves the atoms and the cell, with the stress corrected for the finite cutoff."}, "values": {"volume_Å3_per_atom": 23.23, "density_g_per_cm3": 5.19, "formation_energy_eV_per_atom": -0.356, "band_gap_eV": 0.0, "magnetic_order": "none"}, "structure": {"cell": {"a": 5.7, "c": 11.442}, "sites": [["Cu", "4d", 0, 0.5, 0.25], ["Zn", "2a", 0, 0, 0], ["Ge", "2b", 0, 0, 0.5], ["Se", "8i", 0.2452, 0.2452, 0.3711]], "relaxed_in": "BEEF-vdW", "starting_structure": "a calculated one from the Materials Project", "before_relaxation": {"space_group": "I-42m", "cell": {"a": 5.653, "c": 11.291}, "sites": [["Cu", "4d", 0, 0.5, 0.25], ["Zn", "2a", 0, 0, 0], ["Ge", "2b", 0, 0, 0.5], ["Se", "8i", 0.2456, 0.2456, 0.3699]]}}, "notes_on_the_results": {"notes": ["Relaxed Cu₂ZnGeSe₄: space group I-42m, 8 atoms in the primitive cell, 23.23 Å³ per atom, 5.19 g/cm³", "Neighbours: Cu has 4 Se at 2.45 Å [CuSe₄ tetrahedron]. Zn has 4 Se at 2.53 Å [ZnSe₄ tetrahedron]. Ge has 4 Se at 2.47 Å [GeSe₄ tetrahedron]. Se has 2 Cu at 2.45 Å, 1 Ge at 2.47 Å and 1 Zn at 2.53 Å.", "Formation energy: −0.356 eV per atom, from fcc Cu (space group Fm-3m), hcp Zn (space group P6_3/mmc), Ge (space group Fd-3m) and trigonal Se (space group P3_121).", "Magnetism: no moments. No lower state came from starting with parallel spins.", "Band gap (BEEF-vdW): none, or under 0.05 eV, as the valence and conduction bands touch or nearly do. The density of states at the Fermi level, averaged over about 0.1 eV, is 0.02 per eV per atom."]}, "run_times": {"this_calculation": ["VASP, BEEF-vdW single point, 4 runs (8 atoms): from 24 s (147 k-points, light settings) to 72 s (32 k-points, spin-polarised, light settings) on 16 vCPUs (AMD EPYC), summing to 3.5 min.", "The learned potential PET-OMat, finite-difference Hessian to precondition DFT's relaxation (8 atoms): 7 s on 4 vCPUs (Intel Xeon).", "VASP, BEEF-vdW relaxation (8 atoms, 147 k-points, 3 steps): 93 s on 16 vCPUs (AMD EPYC).", "VASP, BEEF-vdW single point with band energies (8 atoms, 245 k-points, bands at 249 k-points): 3.4 min on 16 vCPUs (AMD EPYC).", "Together these used 2.2 vCPU-hours."]}}